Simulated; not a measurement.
{"formula": "AcTc2O8I", "space_group": "P-3m1", "property": "relaxed structure and formation energy", "method": {"name": "r²SCAN", "program": "dft", "known_error": "On oxides and halides in our tests, it missed measured formation enthalpies by 0.07 eV per atom and volumes by 1% on average."}, "notes": ["A learned potential took the relaxation's first steps, and DFT finished it. No distortion of lower symmetry was looked for, except any that an order of spins or orbitals brings, so the crystal may be unstable against one.", "The values with spin–orbit coupling rest on a further run, with no atom moved. All the others leave it out.", "The hull is built from a list of measured and predicted phases of these elements, in the same method. Most of those were relaxed by a learned potential and then loosely by DFT, which in a few left the potential's cell as it was.", "In our tests the cohesive energies of 22 transition metals missed by 0.4 eV per atom on average, and a compound carries its elements' errors in proportion.", "The density takes Tc's mass number as 98.", "A label such as O1 counts that element's sites, in the structure's order.", "Our list of phases has no other structure of this formula, so none was compared.", "Technetium and actinium have no stable isotopes, so this crystal is radioactive.", "The gap in r²SCAN is typically 20 to 30% too narrow, by our tests.", "With spin–orbit coupling a gap in r²SCAN is usually too narrow, so it needn't be nearer the real one than the gap without."], "structure": {"cell": {"a": 7.048, "c": 6.689}, "sites": [["Ac", "1a", 0, 0, 0], ["Tc", "2d", "1/3", "2/3", 0.2085], ["O", "2d", "1/3", "2/3", 0.4594], ["O", "6i", 0.2001, 0.7999, 0.1229], ["I", "1b", 0, 0, 0.5]], "relaxed_in": "r²SCAN", "before_relaxation": {"source": "a calculated one from the Alexandria database", "space_group": "P-3m1", "cell": {"a": 7.087, "c": 6.719}, "sites": [["Ac", "1a", 0, 0, 0], ["Tc", "2d", "1/3", "2/3", 0.2129], ["O", "2d", "1/3", "2/3", 0.4675], ["O", "6i", 0.1984, 0.8016, 0.1278], ["I", "1b", 0, 0, 0.5]]}}, "values": {"formation_energy_eV_per_atom": -1.925, "energy_above_hull_meV_per_atom": 0, "cohesive_energy_eV_per_atom": 5.26, "band_gap_eV": 1.71, "gap_is_direct": false, "least_direct_gap_eV": 1.77, "density_g_per_cm3": 3.91, "volume_Å3_per_atom": 23.98, "magnetic_order": "none", "formation_energy_with_spin_orbit_eV_per_atom": -1.921, "band_gap_with_spin_orbit_eV": 1.42, "least_direct_gap_with_spin_orbit_eV": 1.48, "dimensions_of_bonding": 3, "is_polar": false, "nearest_neighbours_Å": {"Tc–O": 1.68, "Ac–O": 2.58, "Ac–I": 3.34}, "neighbours": {"Ac": "6 O at 2.58 Å and 2 I at 3.34 Å [AcO₆I₂ cube]", "Tc": "4 O (1 at 1.68 and 3 at 1.72 Å) [TcO₄ tetrahedron]", "O1": "1 Tc at 1.68 Å", "O2": "1 Tc at 1.72 Å and 1 Ac at 2.58 Å", "I": "2 Ac at 3.34 Å (180° apart)"}, "lowest_mixture_of_other_formulas": [{"formula": "AcTc3O12", "space_group": "R3c", "share_of_atoms": 0.681, "formation_energy_eV_per_atom": -1.878, "structure_is_from": "Alexandria"}, {"formula": "Ac3Tc2O10", "space_group": "C2/m", "share_of_atoms": 0.133, "formation_energy_eV_per_atom": -2.751, "structure_is_by_analogy": true}, {"formula": "Ac4Tc6O19", "space_group": "I23", "share_of_atoms": 0.103, "formation_energy_eV_per_atom": -2.458, "structure_is_by_analogy": true}, {"formula": "I2", "share_of_atoms": 0.083}], "energy_above_that_mixture_meV_per_atom": -28}, "notes_on_the_results": {"notes": ["Through its 6 O and 2 I, Ac shares corners with 2 Ac and 6 Tc. Through its 4 O, Tc shares corners with 3 Ac.", "The formation energy is relative to fcc Ac, hcp Tc, O₂ molecules and solid I₂.", "No moments survive from a start with parallel spins.", "The band gap is indirect, from K to Γ. The least direct gap lies at Γ."]}, "run_times": {"relaxation_and_ground_state": ["The learned potential PET-MAD, first guess at the structure, which DFT may not use (12 atoms): 11 s on 4 vCPUs (AMD EPYC).", "r²SCAN single point, 3 runs (12 atoms): from 10 s (3×3×3 k-mesh) to 66 s (48 k-points, spin-polarised) on 4 vCPUs (Intel Xeon), summing to 99 s.", "r²SCAN relaxation (12 atoms, 48 k-points, 6 steps): 82 s on 4 vCPUs (Intel Xeon).", "r²SCAN single point with band energies, 2 runs (12 atoms, 48 k-points): 26 s (bands at 40 k-points) and 41 s (bands at 23 k-points) on 4 vCPUs (Intel Xeon).", "r²SCAN+SOC single point with band energies, 2 runs (12 atoms, 3×3×3 k-mesh): 30 s (bands at 10 k-points) and 1.7 min (with a search for the band edges over many further k-points) on 16 vCPUs.", "Together these used 53 vCPU-minutes."]}}